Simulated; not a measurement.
{"formula": "FePd2Au2", "space_group": "I4/mmm", "property": "magnetocrystalline anisotropy and orbital moments", "method": {"name": "r²SCAN with spin–orbit coupling, in the projected form, by second variation, summed by tetrahedra", "program": "dft", "known_error": "On 20 ferromagnetic metals in our tests, given their measured structures and orders, it had the measured easy direction for 16 and the anisotropy constant within a factor of two for 10, but another order can reverse its sign. r²SCAN has no unique form for spins that can tilt. On 60 random magnets with small cells, in the DFT code but with smearing, older PAW data and coarser k-meshes, the spin–orbit part in its multicollinear form, which we trust less, differed from the projected form's by a median of 21%, and had the other sign for 6. In the projected form, second variation came within 10% of self-consistent runs for 56 of the 58 of those that had both."}, "notes": ["These values belong to the calculated collinear order, which may well not be the real one, and another order would have others.", "With so heavy an element, second variation can be a third off a self-consistent result.", "The anisotropy is for 0 K, and includes the dipolar energy. We haven't tested the orbital moments against measurements.", "The remaining notes are on the crystal's structure and ground state.", "r²SCAN puts the magnetic metals Cr, Fe and Co too low in energy beside many of their compounds, so one that has been made can seem unstable, most of all where that element is among its competing phases.", "r²SCAN can give a metal moments that are too large, or that the real one lacks, and can choose the wrong order."], "caution": "The crystal's structure or ground state is in some doubt; see the notes after the results.", "structure": {"cell": {"a": 2.907, "c": 18.445}, "sites": [["Fe", "2a", 0, 0, 0], ["Pd", "4e", 0, 0, 0.4142], ["Au", "4e", 0, 0, 0.1939]], "relaxed_in": "r²SCAN", "starting_structure": "a calculated one from the Alexandria database"}, "values": {"anisotropy_constant_MJ_per_m3": -1.29, "anisotropy_energy_meV_per_magnetic_atom": -0.63, "easy_plane_at_right_angles_to": "c", "direction_is_clear_of_the_k_point_error": true, "orbital_moments_μB": {"spins along c": {"Fe": 0.061, "Pd": 0.029}, "spins along a": {"Fe": 0.046, "Pd": 0.03}}}, "ground_state": {"method": "r²SCAN", "program": "dft", "energy_above_hull_meV_per_atom": 3, "magnetic_order": "antiferromagnetic", "kind_of_order_is_decided_in_this_method": false}, "notes_on_the_results": {"notes": ["In the calculated order, spins are parallel out to 9.19 Å, and opposed in all of the Fe–Fe pairs at 9.45 Å and in all at 10.30 Å. The real crystal's pattern can be another.", "Spin–orbit coupling is added to the collinear state by second variation. In r²SCAN the spin moments within atomic spheres are Fe ±3.42, Pd ±0.28 μB.", "The spins lie in the plane at right angles to c. Along c they cost 0.63 meV per magnetic atom more, so K = −1.29 MJ/m³, to within about 0.03 from the k-points and how they are summed.", "In meV per magnetic atom, the energy along a less that along c is made of −0.43 from spin–orbit coupling in second variation with smearing, −0.01 from removing the smearing and −0.19 from the dipolar fields between the atoms (without a sample's shape). Half the change in each element's spin–orbit energy is Fe +0.09, Pd −0.51, Au +0.00. That splits what two elements cause together equally between them, and would add up to the first part if second order were exact.", "Orbital moments are means over a site's atoms, projected on orthogonalised (Löwdin) atomic orbitals, in second variation, and positive where parallel to the atom's spin.", "The dipolar part is summed over the spin density of the run without spin–orbit coupling. It leaves out each atom's field on itself, taking an atom to be all the points that lie nearest to it. With touching spheres as the atoms, it would be −0.18 meV per magnetic atom, in place of −0.19.", "In its projected form, r²SCAN sees the spin density only along the direction that is being tested, so a tilt of the spins away from that direction has no exchange field.", "The finest k-mesh has 1,936 points. The directions' energies are summed on it by tetrahedra, which have no smearing but converge more slowly with the k-mesh. The density, the spin and orbital moments and the elements' shares have a Gaussian smearing of 0.1 eV. The PAW data and the cutoff, of 561 eV, are the defaults of the DFT code.", "The remaining notes are on the crystal's structure and ground state.", "The magnetic order is undecided, since the lowest states are too close to rank with confidence."]}, "run_times": {"this_property": ["r²SCAN single point (10 atoms, 242 k-points, spin-polarised): 18 s on 4 vCPUs (Intel Xeon).", "NumPy and SciPy, dipolar sum over the spin density: 4 s on 4 vCPUs (Intel Xeon).", "r²SCAN single point with force-theorem magnetic anisotropy, continued from the converged state, 2 runs (10 atoms, 242 k-points, spin-polarised): 72 s and 3.5 min (1,936-point k-mesh for the non-self-consistent bands) on 4 vCPUs (Intel Xeon).", "Together these used 20 vCPU-minutes."]}}